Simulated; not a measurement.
{"material": "amorphous SiO₂/largely crystalline HfO₂ with an oxide layer of 50% Ta and 50% Zr, at 10.9×10¹⁴ cations/cm²", "family": "thinner and thicker dipole layers between amorphous silica and largely crystalline hafnia", "design": {"dopant": "Ta", "codopant": "Zr", "share": 50, "cations": 12}, "added_cations_1e14_per_cm2": {"Ta": 5.44, "Zr": 5.44}, "method": "Learned potentials made this structure. NEP89 quenched the two films, and PET-MAD relaxed them, and then, with every mass set to 25 u, melted the middle of the stack at 5000 K, held it at 3200 K for 4.5 ps, cooled it to 1400 K in 9 ps and then to 100 K, and relaxed it. r²SCAN at 500 eV (PAW, Γ point, dipole correction) then relaxed it for up to 12 steps, towards 0.12 eV/Å. Atoms tagged 0 stayed where the potentials put them, and those tagged 2 moved as one body. The undoped stacks' and crystalline oxides' values were calculated beforehand in the DFT code, with the same PAW files. A threshold shift is the vacuum step of a blank, which is the same stack with a layer of HfO₂, less this stack's. The blank's layer has as many cations as this one. What HSE06 adds to the blank is taken from a blank with eight. No cell was tested for whether bonds still join the silica to the hafnia.", "check_against_measurements": "At this dose the method failed its check. With La, Al and Y, mean shifts from the blank were 0.37 V off, where predicting no shift gives 0.29, though the three came out in the measured order. From the stack with no layer, which wasn't the check's zero, they were 0.20 V off. The measured values were interpolated or scaled from other doses, and the other elements and quantities are unchecked at this one. Measured with Ta alone, in other stacks: about +0.1 V from a cap of unknown dose (Sato et al., VLSI Symposium 2008). No measured shift was compared for Zr.", "limits": "There is no silicon channel, gate metal or fixed charge, and the layer was put at the interface by hand. The potentials have no explicit long-range electrostatics. PET-MAD's energies favour large dipoles more than r²SCAN's do, so it probably exaggerates differences between layers. The slab's free faces can set its gap. The melt's height is fixed by an assumed volume for each oxide, which the added thickness mostly repeats.", "note": "This is one small glass. Its step scatters from glass to glass by 0.6 to 1.2 V, depending on the layer, so only the mean of many is a prediction. A state's shares are as the DFT code divides it among the atoms, and another division would give other shares.", "zero_of_the_shifts": "The blank only adds HfO₂ to HfO₂, which should shift nothing, yet its vacuum step lies 0.41 ± 0.05 V from that of the stack with no layer, for an unknown cause. So the zero of these shifts is unsure by about that much, and those from the blank were mostly more negative than the measured ones. This layer's mean shift is negative from the blank and positive from the stack with no layer, so the calculation doesn't show which way it moves a threshold.", "threshold_shift_of_all_cells_V": {"mean": -0.177, "standard_error": 0.065, "cells": 128, "mean_from_the_stack_with_no_layer": 0.232}, "r2SCAN": {"vacuum_step_hafnia_less_silica_eV": -0.942, "slab_gap_eV": 3.764, "highest_filled_state_shares": {"O": 0.96, "Si": 0.0, "Hf": 0.04, "Ta": 0.0, "Zr": 0.0}, "lowest_empty_state_shares": {"O": 0.35, "Si": 0.0, "Hf": 0.03, "Ta": 0.4, "Zr": 0.21}, "threshold_shift_V": -0.398, "largest_force_left_eV_per_angstrom": 0.073, "dopants": {"Ta": {"effective_coordination_number": 4.38, "oxygen_bond_angstrom": 1.893, "share_of_its_oxygens_on_Si": 0.2, "share_of_its_oxygens_on_Hf": 0.4}, "Zr": {"effective_coordination_number": 5.79, "oxygen_bond_angstrom": 2.106, "share_of_its_oxygens_on_Si": 0.06, "share_of_its_oxygens_on_Hf": 0.65}}, "Si_O_Si_bridges": 44, "oxygens_on_one_Si": 8, "O_O_bonds": 0}, "structure_from_the_learned_potentials": {"cell_angstrom": [10.5, 10.5, 31.0], "elements": "O O O O O O O O O O Si O O Si O Si O Si Si Si O O Si O Si Si O O O O O O O O O Si Si Si Si O O O O Si Si Si Si O O O O O O Si O Si Si Si O Si Si O O O Si O O O O O O O Hf O O Hf O O O Hf Hf O Hf O Hf Hf Hf Hf O Hf O O Hf O O O Hf Hf Hf O O O O O O O O O O O O Hf Hf O Hf Hf O O O Hf O O Hf O O O O O Hf O O O O O O Hf O O Hf O O O O Hf O Ta O O Ta O Zr O O O O O O Ta O Zr O Zr Ta O O O O Zr O O O Zr Zr O O O O O Ta O O O Ta", "tags": "000000101001100110010111001110000001011111110011010100101011101010111111111211222211112211212122112222211112221211221211111121212122122122112222111111111111111111111111111111111111111", "positions_angstrom": [[5.554, 1.892, 6.246], [6.562, 4.452, 5.738], [10.26, 9.547, 7.683], [0.335, 1.472, 8.802], [4.855, 10.169, 7.61], [3.696, 0.195, 5.27], [7.122, 3.612, 12.266], [0.95, 10.071, 5.356], [0.905, 8.282, 12.202], [6.982, 8.707, 7.711], [5.445, 3.518, 6.54], [3.645, 7.9, 13.383], [5.898, 9.396, 9.984], [2.313, 3.588, 6.174], [0.058, 5.784, 7.949], [3.48, 7.175, 9.562], [0.362, 3.197, 12.469], [0.138, 5.9, 6.334], [1.889, 1.726, 8.406], [3.773, 9.487, 13.122], [4.656, 7.613, 8.515], [10.497, 6.817, 10.322], [0.21, 6.858, 11.945], [7.669, 3.499, 9.709], [2.177, 0.62, 5.73], [10.296, 10.442, 9.012], [5.178, 2.84, 10.592], [2.595, 10.121, 12.187], [7.196, 1.311, 11.156], [8.821, 9.131, 5.653], [3.919, 3.954, 6.082], [5.776, 3.847, 8.13], [0.394, 7.495, 5.984], [2.238, 0.575, 7.338], [6.264, 9.827, 5.47], [6.296, 9.076, 11.519], [7.304, 8.705, 6.098], [3.675, 2.451, 11.075], [0.801, 5.8, 9.335], [7.33, 1.859, 16.729], [8.9, 0.053, 9.781], [6.423, 5.608, 10.187], [2.298, 6.305, 8.92], [1.286, 4.193, 11.63], [7.601, 5.665, 6.18], [6.919, 4.729, 8.934], [8.49, 0.357, 11.33], [5.198, 9.808, 12.426], [7.612, 5.646, 7.802], [2.898, 8.488, 10.258], [9.173, 5.46, 5.733], [9.55, 0.926, 12.384], [2.057, 3.175, 7.721], [10.387, 9.056, 6.14], [0.823, 9.869, 10.104], [5.102, 0.3, 6.126], [5.511, 6.161, 11.395], [5.566, 8.991, 8.476], [0.764, 4.372, 10.09], [1.766, 9.188, 11.173], [6.78, 2.814, 10.897], [7.103, 7.134, 5.643], [4.056, 6.287, 10.771], [1.957, 2.213, 5.307], [6.407, 4.342, 13.495], [1.336, 4.87, 5.824], [6.238, 7.505, 11.862], [5.289, 5.346, 12.816], [2.821, 3.75, 11.48], [1.257, 5.67, 12.314], [2.868, 1.723, 9.803], [7.808, 9.489, 11.877], [8.229, 8.333, 20.346], [8.306, 4.526, 21.453], [10.341, 4.455, 19.768], [1.282, 7.215, 24.198], [5.844, 6.996, 15.631], [4.813, 1.635, 22.1], [8.282, 5.85, 25.674], [10.032, 4.55, 25.303], [4.784, 1.966, 24.201], [4.784, 5.847, 25.67], [8.516, 3.1, 20.067], [8.294, 1.792, 22.028], [3.061, 0.379, 21.615], [9.777, 5.754, 18.187], [6.53, 9.799, 25.3], [6.535, 4.554, 25.301], [6.694, 9.825, 19.724], [6.576, 5.862, 21.563], [6.531, 8.326, 23.908], [1.224, 7.022, 22.001], [1.281, 1.964, 24.202], [3.292, 4.261, 20.215], [1.281, 8.655, 25.723], [8.28, 0.597, 25.677], [3.987, 6.591, 14.817], [9.998, 0.386, 21.575], [10.03, 9.801, 25.301], [3.033, 3.076, 23.917], [10.032, 3.076, 23.915], [8.279, 8.656, 25.72], [4.786, 3.406, 25.727], [2.859, 1.554, 20.022], [3.038, 7.248, 20.185], [5.989, 4.7, 20.024], [6.967, 1.826, 19.856], [4.779, 0.597, 25.673], [10.032, 8.326, 23.911], [3.032, 8.327, 23.911], [8.016, 7.149, 18.504], [8.282, 7.214, 24.196], [2.919, 5.794, 21.573], [9.394, 6.699, 12.84], [4.781, 7.215, 24.196], [3.033, 4.55, 25.303], [1.294, 1.769, 22.041], [1.283, 5.846, 25.671], [4.726, 9.696, 21.434], [6.54, 0.559, 21.557], [8.202, 9.771, 21.821], [8.461, 5.914, 16.446], [10.077, 5.597, 21.606], [1.296, 4.465, 21.792], [8.283, 3.407, 25.727], [8.347, 7.006, 22.036], [10.029, 5.798, 23.715], [1.298, 9.73, 21.766], [8.282, 1.964, 24.203], [1.808, 2.626, 18.082], [1.282, 3.404, 25.73], [3.025, 0.548, 23.716], [10.098, 1.86, 20.096], [3.032, 5.799, 23.717], [10.028, 0.548, 23.718], [1.192, 8.341, 20.261], [4.782, 8.655, 25.724], [6.529, 0.549, 23.717], [2.928, 0.895, 18.049], [2.677, 9.654, 19.545], [1.279, 0.596, 25.675], [6.534, 5.798, 23.713], [6.535, 3.077, 23.914], [3.031, 9.802, 25.301], [8.524, 3.963, 18.152], [4.529, 1.616, 14.458], [1.644, 10.174, 16.985], [1.11, 2.46, 14.991], [10.162, 2.111, 13.914], [0.57, 5.028, 16.903], [8.626, 6.986, 14.615], [9.445, 0.597, 15.037], [3.019, 4.925, 14.882], [3.967, 1.894, 12.646], [6.107, 4.749, 17.354], [10.327, 7.904, 15.448], [9.972, 6.93, 20.091], [6.534, 6.595, 17.344], [5.117, 7.282, 18.236], [1.416, 3.001, 20.288], [7.413, 5.233, 14.364], [4.62, 8.672, 19.659], [1.244, 8.4, 16.562], [6.217, 0.736, 14.624], [4.656, 10.193, 18.082], [4.73, 6.409, 22.162], [5.752, 3.323, 14.58], [6.387, 0.73, 18.215], [3.603, 2.012, 16.022], [3.496, 4.771, 17.54], [7.445, 9.805, 17.111], [2.047, 3.829, 16.318], [7.69, 3.769, 16.223], [3.732, 10.36, 14.484], [0.778, 7.598, 18.159], [8.93, 3.207, 14.718], [9.96, 9.509, 20.004], [7.764, 8.756, 14.591], [4.626, 4.068, 18.798], [4.791, 2.269, 18.364], [6.334, 7.529, 20.553], [2.825, 7.606, 16.046], [7.748, 10.441, 15.401]]}, "structure_after_r2SCAN": {"cell_angstrom": [10.5, 10.5, 31.0], "elements": "O O O O O O O O O O Si O O Si O Si O Si Si Si O O Si O Si Si O O O O O O O O O Si Si Si Si O O O O Si Si Si Si O O O O O O Si O Si Si Si O Si Si O O O Si O O O O O O O Hf O O Hf O O O Hf Hf O Hf O Hf Hf Hf Hf O Hf O O Hf O O O Hf Hf Hf O O O O O O O O O O O O Hf Hf O Hf Hf O O O Hf O O Hf O O O O O Hf O O O O O O Hf O O Hf O O O O Hf O Ta O O Ta O Zr O O O O O O Ta O Zr O Zr Ta O O O O Zr O O O Zr Zr O O O O O Ta O O O Ta", "tags": "000000101001100110010111001110000001011111110011010100101011101010111111111211222211112211212122112222211112221211221211111121212122122122112222111111111111111111111111111111111111111", "positions_angstrom": [[5.554, 1.892, 6.246], [6.562, 4.452, 5.738], [10.26, 9.547, 7.683], [0.335, 1.472, 8.802], [4.855, 10.169, 7.61], [3.696, 0.195, 5.27], [7.117, 3.586, 12.223], [0.95, 10.071, 5.356], [0.924, 8.258, 12.211], [6.982, 8.707, 7.711], [5.445, 3.518, 6.54], [3.654, 7.872, 13.296], [5.889, 9.382, 9.986], [2.313, 3.588, 6.174], [0.058, 5.784, 7.949], [3.471, 7.16, 9.533], [0.414, 3.144, 12.423], [0.138, 5.9, 6.334], [1.889, 1.726, 8.406], [3.788, 9.462, 13.073], [4.656, 7.613, 8.515], [10.567, 6.832, 10.289], [0.22, 6.843, 11.915], [7.683, 3.502, 9.692], [2.177, 0.62, 5.73], [10.296, 10.442, 9.012], [5.183, 2.837, 10.545], [2.624, 10.094, 12.123], [7.178, 1.288, 11.121], [8.821, 9.131, 5.653], [3.919, 3.954, 6.082], [5.776, 3.847, 8.13], [0.394, 7.495, 5.984], [2.238, 0.575, 7.338], [6.264, 9.827, 5.47], [6.318, 9.05, 11.509], [7.304, 8.705, 6.098], [3.681, 2.456, 11.034], [0.833, 5.779, 9.314], [7.333, 1.826, 16.606], [8.865, 0.06, 9.713], [6.395, 5.597, 10.177], [2.341, 6.229, 8.88], [1.305, 4.178, 11.603], [7.601, 5.665, 6.18], [6.919, 4.729, 8.934], [8.483, 0.346, 11.268], [5.227, 9.788, 12.415], [7.612, 5.646, 7.802], [2.82, 8.472, 10.162], [9.173, 5.46, 5.733], [9.556, 0.916, 12.303], [2.057, 3.175, 7.721], [10.387, 9.056, 6.14], [0.768, 9.88, 10.148], [5.102, 0.3, 6.126], [5.5, 6.163, 11.386], [5.566, 8.991, 8.476], [0.759, 4.358, 10.073], [1.751, 9.162, 11.152], [6.778, 2.794, 10.855], [7.103, 7.134, 5.643], [4.042, 6.334, 10.787], [1.957, 2.213, 5.307], [6.392, 4.305, 13.447], [1.336, 4.87, 5.824], [6.266, 7.48, 11.865], [5.274, 5.323, 12.791], [2.85, 3.774, 11.425], [1.243, 5.645, 12.305], [2.869, 1.71, 9.785], [7.835, 9.467, 11.823], [8.194, 8.343, 20.227], [8.276, 4.533, 21.31], [10.317, 4.457, 19.636], [1.248, 7.203, 24.062], [5.824, 6.976, 15.509], [4.786, 1.639, 21.959], [8.247, 5.837, 25.538], [9.998, 4.538, 25.167], [4.75, 1.954, 24.065], [4.75, 5.834, 25.534], [8.497, 3.098, 19.945], [8.268, 1.798, 21.891], [3.028, 0.378, 21.487], [9.763, 5.77, 18.072], [6.496, 9.786, 25.164], [6.5, 4.541, 25.165], [6.663, 9.83, 19.598], [6.541, 5.867, 21.433], [6.496, 8.314, 23.772], [1.19, 7.013, 21.865], [1.247, 1.952, 24.067], [3.255, 4.272, 20.066], [1.246, 8.643, 25.588], [8.246, 0.585, 25.542], [3.976, 6.541, 14.711], [9.972, 0.39, 21.444], [9.996, 9.788, 25.165], [2.999, 3.063, 23.781], [9.998, 3.064, 23.779], [8.245, 8.643, 25.584], [4.751, 3.394, 25.592], [2.834, 1.55, 19.894], [3.015, 7.258, 20.071], [5.961, 4.71, 19.885], [6.95, 1.833, 19.718], [4.744, 0.584, 25.537], [9.998, 8.314, 23.775], [2.998, 8.315, 23.775], [7.98, 7.171, 18.387], [8.247, 7.202, 24.06], [2.888, 5.789, 21.44], [9.362, 6.68, 12.741], [4.747, 7.202, 24.061], [2.999, 4.538, 25.167], [1.265, 1.76, 21.908], [1.248, 5.833, 25.536], [4.69, 9.705, 21.283], [6.508, 0.567, 21.42], [8.165, 9.779, 21.695], [8.446, 5.917, 16.357], [10.05, 5.596, 21.473], [1.267, 4.456, 21.661], [8.249, 3.395, 25.592], [8.32, 7.004, 21.898], [9.995, 5.785, 23.58], [1.275, 9.721, 21.634], [8.248, 1.951, 24.067], [1.774, 2.623, 17.965], [1.247, 3.392, 25.595], [2.99, 0.536, 23.581], [10.075, 1.862, 19.969], [2.998, 5.787, 23.581], [9.993, 0.536, 23.582], [1.165, 8.343, 20.13], [4.747, 8.642, 25.588], [6.495, 0.536, 23.581], [2.89, 0.878, 17.929], [2.635, 9.646, 19.391], [1.245, 0.583, 25.539], [6.499, 5.786, 23.578], [6.5, 3.065, 23.778], [2.996, 9.789, 25.166], [8.507, 3.96, 18.032], [4.508, 1.589, 14.396], [1.627, 10.157, 16.843], [1.147, 2.394, 14.926], [10.191, 2.058, 13.863], [0.561, 5.042, 16.793], [8.61, 6.975, 14.524], [9.445, 0.543, 14.959], [3.01, 4.872, 14.759], [3.96, 1.873, 12.58], [6.099, 4.748, 17.238], [10.301, 7.88, 15.328], [9.942, 6.938, 19.957], [6.516, 6.595, 17.228], [5.083, 7.248, 18.123], [1.39, 2.999, 20.153], [7.417, 5.171, 14.311], [4.587, 8.668, 19.522], [1.23, 8.386, 16.428], [6.196, 0.7, 14.53], [4.625, 10.196, 17.961], [4.697, 6.388, 22.024], [5.742, 3.287, 14.526], [6.36, 0.728, 18.096], [3.602, 1.977, 15.967], [3.491, 4.78, 17.397], [7.404, 9.77, 17.013], [2.028, 3.827, 16.218], [7.692, 3.75, 16.13], [3.708, 10.335, 14.431], [0.762, 7.6, 18.03], [8.99, 3.179, 14.67], [9.93, 9.517, 19.885], [7.742, 8.738, 14.502], [4.604, 4.069, 18.668], [4.775, 2.273, 18.261], [6.3, 7.535, 20.436], [2.798, 7.559, 15.923], [7.728, 10.424, 15.318]]}, "run_times": ["melt and quench of 2 cells with the learned potential PET-MAD, 64 runs (183 atoms): 2,191 to 5,471 s each on 4 vCPUs (AMD EPYC, Intel Xeon).", "r²SCAN relaxation, 128 runs (183 atoms): 156 to 1,100 s each on 16 vCPUs (AMD EPYC, Intel Xeon).", "HSE06 single point, 4 runs (183 atoms): 549 to 808 s each on 16 vCPUs (AMD EPYC)."]}